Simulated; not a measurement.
{"material": "amorphous Hf₅₉Sr₂₄Si₁₀Zr₇ oxide", "family": "amorphous high-κ oxides", "design": {"base": "Hf", "second": "Si", "second_percent": 10, "third": "Sr", "third_percent": 24, "fourth": "Zr", "fourth_percent": 7, "nitrogen": 0}, "nominal_atomic_percent": {"Hf": 21.38, "O": 63.77, "Si": 3.62, "Sr": 8.7, "Zr": 2.54}, "method": "One cell of this glass, which learned potentials quenched from the melt and DFT then relaxed. One cell's values scatter about the glass's. Springs kept the hot anions from pairing. So fast a quench leaves more disorder than a real glass has, and the composition may really crystallise or unmix. VASP then calculated the cells in r²SCAN+rVV10 at one k-point, without spin. A cell counts as relaxed if no force is over 0.15 eV/Å. A learned potential proposes how the ions follow a strain or a field, and directions in which it slides are pinned. That can leave one cell's modulus a fifth too high. The moduli are Voigt's averages, an upper bound. Neighbours are counted within 1.32 times the cation's usual distance to its three nearest anions, and their means are over the cations. The mean bond length averages each kind of bond's median. The formation energy is from the elements' crystals and molecules, whose runs had their own cutoff and k-meshes, with no correction. The electrons' responses are plain r²SCAN's. The spectrum is of independent electrons on a finer mesh, with the empty bands raised by HSE06's shift. Tauc's line is fitted where α is 30,000 to 200,000 per cm, and no gap is given where it ends well below the cells' lowest transitions. The index is at 633 nm, from ε∞ in a finite field, with that spectrum's dispersion.", "check_against_measurements": {"summary": "Against measurements on dense films and bulk glasses of oxides and oxynitrides, this method's mean error, and its root-mean-square error in a change, were: density 1% low and 5% (45 cases); Young's modulus 18% low and 21% (29 cases); index 1% high and 3% (34 cases); dielectric constant κ 3% low and 37% (76 cases); Tauc gap 13% low and 23% (31 cases, and 1 with no value). Over amorphous materials of all sorts, they were 1% high and 2% for 50 bond lengths, and 1% high and 13% for 53 coordination numbers. No formation energy or thermal conductivity was compared.", "properties": {"density": {"bar": "met", "least_change_taken_as_resolved": "12%"}, "Young's modulus": {"bar": "missed, with an error in a change of 21% (23% among films), against a bar of 11% and 64% for predicting no change", "least_change_taken_as_resolved": "26%"}, "refractive index": {"bar": "missed, with an error in a change of 4.1% among films, against a bar of 3.5% and 19% for predicting no change", "least_change_taken_as_resolved": "7%"}, "dielectric constant κ": {"bar": "missed, with an error in a change of 37% (45% among films), against a bar of 15% and 90% for predicting no change", "least_change_taken_as_resolved": "57%"}, "Tauc gap": {"bar": "missed, with an error in a change of 23%, against a bar of 9% and 39% for predicting no change", "least_change_taken_as_resolved": "26%"}, "mean bond length": {"bar": "missed, with an error in a change of 2.7% among films, against a bar of 2% and 22% for predicting no change", "least_change_taken_as_resolved": "4%"}, "mean coordination number": {"bar": "missed, with an error in a change of 13% (15% among films), against a bar of 10% and 69% for predicting no change", "least_change_taken_as_resolved": "17%"}}}, "atoms_in_the_cell": {"Hf": 22, "O": 65, "Si": 4, "Sr": 9, "Zr": 2}, "density_g_per_cm3": 7.151, "youngs_modulus_gpa": 93.677, "mean_coordination": 6.135, "mean_bond_length_angstrom": 2.213, "formation_energy_ev_per_atom": -3.569, "static_dielectric_constant": 16.193, "refractive_index": 1.943, "tauc_gap_ev": 5.416, "bulk_modulus_gpa": 81.733, "shear_modulus_gpa": 35.783, "electronic_dielectric_constant": 3.671, "hse06_gap_between_levels_at_gamma_ev": 4.961, "failures": [], "structure_from_the_learned_potential": {"cubic_cell_side_angstrom": 11.258, "positions_angstrom": {"Hf": [[6.021, 8.746, 1.926], [10.942, 6.733, 11.234], [5.872, 6.957, 9.895], [2.273, 8.712, 4.937], [5.537, 4.489, 7.19], [6.349, 1.485, 7.025], [3.95, 5.961, 3.423], [5.247, 7.727, 6.584], [1.281, 4.172, 1.552], [9.332, 0.885, 8.177], [7.416, 10.227, 5.33], [2.76, 3.274, 5.106], [8.861, 3.485, 5.798], [3.448, 2.097, 8.435], [7.391, 6.765, 4.591], [9.766, 1.244, 0.023], [10.111, 2.035, 3.121], [3.209, 7.347, 0.663], [8.892, 9.082, 10.687], [3.671, 0.017, 5.736], [3.767, 0.462, 2.552], [1.966, 1.2, 11.042]], "O": [[6.481, 3.15, 5.813], [5.613, 2.669, 8.488], [6.69, 6.067, 6.479], [3.847, 0.989, 10.228], [1.682, 4.888, 6.071], [1.431, 7.98, 0.207], [4.212, 7.788, 2.351], [1.765, 3.984, 3.487], [5.823, 0.308, 5.328], [2.148, 1.631, 6.462], [8.114, 2.027, 3.888], [7.177, 6.874, 2.426], [1.395, 5.026, 10.803], [9.275, 7.52, 4.525], [8.088, 2.465, 7.582], [2.949, 5.602, 1.613], [4.17, 9.224, 5.87], [5.359, 2.006, 2.439], [7.286, 9.596, 0.607], [3.542, 3.851, 9.611], [4.992, 8.269, 0.015], [3.488, 1.522, 4.331], [5.165, 8.247, 8.482], [1.91, 5.698, 8.47], [6.975, 9.506, 3.537], [3.078, 10.291, 3.851], [9.427, 10.171, 5.134], [6.634, 5.678, 0.119], [1.613, 2.032, 9.2], [0.317, 8.836, 4.289], [7.114, 8.472, 6.118], [9.624, 0.404, 1.896], [2.395, 11.166, 1.306], [10.961, 2.697, 1.349], [10.274, 3.587, 4.345], [9.03, 10.98, 9.941], [7.639, 11.19, 7.29], [7.844, 1.847, 0.107], [7.696, 4.074, 1.951], [2.604, 2.668, 0.97], [3.752, 6.298, 10.248], [10.375, 8.123, 9.651], [5.341, 7.003, 4.516], [9.896, 8.216, 0.92], [7.784, 4.854, 4.447], [4.057, 6.004, 6.935], [4.425, 4.236, 4.483], [0.161, 0.882, 4.041], [3.814, 3.419, 6.888], [5.108, 10.545, 1.753], [10.337, 2.048, 6.607], [9.935, 5.478, 10.039], [1.845, 10.329, 6.235], [10.53, 8.222, 6.671], [2.358, 6.88, 4.171], [10.828, 10.987, 7.615], [6.234, 5.275, 8.871], [9.653, 4.889, 6.817], [11.233, 5.689, 1.727], [9.949, 2.264, 9.534], [2.033, 7.582, 6.702], [4.489, 0.489, 7.562], [7.573, 7.966, 9.688], [5.464, 4.912, 2.328], [0.252, 0.164, 11.038]], "Si": [[2.406, 6.036, 6.942], [10.189, 8.713, 5.197], [2.668, 5.16, 9.816], [6.89, 5.438, 1.682]], "Sr": [[0.032, 3.91, 8.416], [0.805, 9.077, 8.316], [5.448, 10.353, 9.996], [4.97, 3.171, 0.26], [8.996, 6.883, 7.971], [0.266, 9.984, 1.897], [8.06, 3.891, 10.02], [11.256, 5.793, 4.296], [7.247, 0.465, 2.02]], "Zr": [[0.411, 0.624, 6.013], [6.402, 3.345, 3.598]]}}, "structure_relaxed_by_dft": {"cubic_cell_side_angstrom": 11.2, "positions_angstrom": {"Hf": [[5.927, 8.729, 1.945], [10.858, 6.667, 11.186], [5.795, 6.927, 9.81], [2.275, 8.713, 4.877], [5.52, 4.469, 7.115], [6.319, 1.48, 7.001], [3.829, 5.862, 3.389], [5.169, 7.682, 6.504], [1.348, 4.141, 1.543], [9.286, 0.871, 8.129], [7.371, 10.17, 5.334], [2.767, 3.277, 5.129], [8.838, 3.455, 5.725], [3.415, 2.048, 8.416], [7.324, 6.76, 4.534], [9.665, 1.209, 0.009], [10.095, 2.01, 3.086], [3.191, 7.371, 0.641], [8.825, 9.023, 10.662], [3.672, 0.045, 5.657], [3.654, 0.584, 2.458], [1.906, 1.134, 11.017]], "O": [[6.488, 3.135, 5.777], [5.6, 2.633, 8.487], [6.633, 6.035, 6.393], [3.799, 0.931, 10.178], [1.668, 4.875, 6.063], [1.383, 7.907, 0.146], [4.127, 7.758, 2.359], [1.996, 4.167, 3.457], [5.825, 0.344, 5.28], [2.119, 1.632, 6.42], [8.128, 2.049, 3.897], [7.108, 6.859, 2.384], [1.381, 4.889, 10.751], [9.215, 7.519, 4.543], [8.063, 2.465, 7.533], [2.966, 5.572, 1.501], [4.195, 9.221, 5.73], [5.35, 2.028, 2.436], [7.233, 9.571, 0.642], [3.541, 3.807, 9.589], [4.969, 8.265, 0.014], [3.485, 1.576, 4.286], [5.089, 8.228, 8.409], [1.87, 5.685, 8.456], [6.957, 9.402, 3.559], [2.972, 10.335, 3.797], [9.389, 10.17, 5.167], [6.539, 5.638, 0.087], [1.581, 2.013, 9.186], [0.304, 8.847, 4.272], [7.051, 8.421, 6.117], [9.559, 0.387, 1.887], [2.38, 10.937, 1.199], [10.999, 2.633, 1.312], [10.327, 3.556, 4.306], [8.924, 10.918, 9.884], [7.582, 11.112, 7.296], [7.725, 1.805, 0.094], [7.64, 4.053, 1.9], [2.678, 2.438, 1.18], [3.715, 6.288, 10.176], [10.299, 8.07, 9.625], [5.259, 6.956, 4.469], [9.794, 8.099, 0.957], [7.79, 4.853, 4.387], [4.036, 5.95, 6.945], [4.469, 4.257, 4.574], [0.215, 0.863, 3.983], [3.81, 3.367, 6.884], [5.045, 10.538, 1.847], [10.281, 2.011, 6.549], [9.871, 5.426, 9.965], [1.878, 10.278, 6.239], [10.527, 8.197, 6.668], [2.286, 6.881, 4.125], [10.794, 10.916, 7.609], [6.245, 5.273, 8.781], [9.615, 4.877, 6.745], [0.007, 5.6, 1.74], [9.884, 2.253, 9.495], [2.105, 7.586, 6.669], [4.467, 0.473, 7.511], [7.493, 7.961, 9.641], [5.413, 4.897, 2.335], [0.19, 0.093, 10.948]], "Si": [[2.392, 6.026, 6.935], [10.146, 8.7, 5.205], [2.657, 5.114, 9.779], [6.822, 5.419, 1.65]], "Sr": [[0.025, 3.883, 8.348], [0.851, 9.044, 8.359], [5.548, 10.33, 9.879], [5.066, 3.063, 0.216], [8.917, 6.869, 7.893], [0.246, 9.896, 1.899], [8.004, 3.874, 9.927], [11.169, 5.798, 4.284], [7.191, 0.459, 2.086]], "Zr": [[0.408, 0.569, 5.971], [6.358, 3.366, 3.6]]}}, "run_times": ["melt and quench on the learned potential PET-MAD-S 1.6 (with VASP's single points, to correct its pressure), 6 runs (99 to 102 atoms): 9,502 to 14,158 s each on 4 vCPUs (AMD EPYC).", "r²SCAN+rVV10 relaxation in VASP, 6 runs (99 to 102 atoms): 483 to 1,127 s each on 16 vCPUs (AMD EPYC, Intel Xeon).", "r²SCAN response to a field in VASP, 4 runs (99 to 102 atoms): 1,187 to 2,772 s each on 16 vCPUs (AMD EPYC, Intel Xeon).", "r²SCAN+rVV10 force constants in VASP, 4 runs (99 to 102 atoms): 537 to 1,228 s each on 16 vCPUs (AMD EPYC, Intel Xeon).", "r²SCAN+rVV10 elastic constants in VASP, 6 runs (99 to 102 atoms): 1,056 to 2,121 s each on 16 vCPUs (AMD EPYC, Intel Xeon).", "HSE06 levels in VASP, 4 runs (99 to 102 atoms): 296 to 408 s each on 16 vCPUs (AMD EPYC, Intel Xeon).", "r²SCAN optical spectrum in VASP, 4 runs (99 to 102 atoms): 547 to 821 s each on 16 vCPUs (AMD EPYC, Intel Xeon)."]}